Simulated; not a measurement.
{"formula": "Mg3RhIn3", "space_group": "P6_3/mmc", "property": "electric field gradients and quadrupole couplings", "method": {"name": "r²SCAN", "program": "dft", "known_error": "In our tests on 74 crystals, 83 quadrupole couplings of various elements lay typically 10% from the measured ones, and within 25% four times in five, though small ones can be far off."}, "notes": ["The gradients are for atoms at rest. Vzz is the tensor's principal value of largest size. A coupling is the size of eQVzz/h, for the isotope's tabulated quadrupole moment Q (Stone, IAEA, INDC(NDS)-0833, 2021).", "Spin–orbit coupling is left out, which can move the gradients at and beside In. In our tests it moved some heavy elements' by next to nothing, and Bi's in Bi₂Se₃ by over half."], "caution": "Some of these results are doubtful; see the notes after them.", "values": {"sites": {"Mg": {"Vzz_1e21_V_per_m2": 1.97, "asymmetry": 0.11, "isotope": "25Mg", "quadrupole_coupling_size_MHz": 9.49, "highest_NQR_line_MHz": 2.84}, "Rh": {"Vzz_1e21_V_per_m2": -1.07, "asymmetry": 0.0}, "In": {"Vzz_1e21_V_per_m2": -4.53, "asymmetry": 0.81, "Vzz_axis": "at right angles to c (towards a neighbouring Rh)", "isotope": "115In", "quadrupole_coupling_size_MHz": 84.6, "highest_NQR_line_MHz": 13.3}}}, "structure": {"cell": {"a": 8.678, "c": 4.451}, "sites": [["Mg", "6h", 0.5569, 0.1138, 0.25], ["Rh", "2c", "1/3", "2/3", 0.25], ["In", "6h", 0.1495, 0.299, 0.25]], "relaxed_in": "r²SCAN", "starting_structure": "a calculated one from the Alexandria database"}, "ground_state": {"method": "r²SCAN", "program": "dft", "energy_above_hull_meV_per_atom": 42, "magnetic_order": "none"}, "notes_on_the_results": {"notes": ["By Löwdin's projections, In's p orbital along the axis of Vzz holds 0.81 electrons, and the two across it 0.82 each on average. These counts move charge from anions to cations, so they compare only between sites with like neighbours, and to about 0.03 electron. In our tests an imbalance of under 0.2 electron followed the gradient poorly.", "At Mg and Rh, a coarser mesh of k-points may change the gradient by up to a quarter, or by 0.04 × 10²¹ V/m² where it is small.", "Where the asymmetry is near 1, Vzz's sign and axis say little."]}, "run_times": {"this_property": ["r²SCAN single point with electric field gradients (14 atoms, 896 k-points): 13 s on 16 vCPUs (AMD EPYC).", "r²SCAN single point with electric field gradients (14 atoms, 396 k-points): 24 s on 4 vCPUs (AMD EPYC).", "r²SCAN single point (14 atoms, 396 k-points): 36 s on 4 vCPUs (AMD EPYC).", "Together these used 7.5 vCPU-minutes."]}}